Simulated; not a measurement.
{"formula": "KBrCl6", "space_group": "C2/m", "property": "band gap", "method": {"name": "HSE06, without phonons or spin–orbit coupling, but for the values that name the coupling", "program": "dft", "known_error": "In our tests on 150 semiconductors to which it gave 1 to 4 eV, HSE06 missed the measured gap by 0.3 eV on average, and was up to about 1 eV too narrow in ionic ones."}, "notes": ["HSE06's band edges were sought on its k-mesh, at points where the ground state's bands lie at or near their edges, and where its own levels pointed to a narrower gap. So a place that symmetry doesn't fix is usually taken from those bands, and is only rough.", "Coordinates of k are in the reciprocal axes of the conventional cell."], "structure": {"cell": {"a": 7.789, "b": 11.472, "c": 5.577, "beta": 106.55}, "sites": [["K", "2a", 0, 0, 0], ["Br", "2d", 0, 0.5, 0.5], ["Cl", "4i", 0.2104, 0, 0.572], ["Cl", "8j", 0.1815, 0.3051, 0.8626]], "relaxed_in": "r²SCAN+rVV10", "starting_structure": "a calculated one from the Alexandria database"}, "values": {"band_gap_eV": 3.19, "gap_type": "indirect, but nearly direct", "valence_top_at": "near k = (0.46, 0, 0.26)", "conduction_bottom_at": "zone-boundary point k = (0, 1, 0)", "least_direct_gap_eV": 3.2, "least_direct_gap_at": "near k = (0.46, 0, 0.26)", "band_gap_with_spin_orbit_eV": 3.14}, "ground_state": {"method": "r²SCAN+rVV10", "program": "dft", "energy_above_hull_meV_per_atom": 45, "band_gap_eV": 2.17, "magnetic_order": "none"}, "notes_on_the_results": {"notes": ["The gap with spin–orbit coupling is HSE06's, less the 0.05 eV that the coupling takes from the gap in r²SCAN on this structure."]}, "run_times": {"this_property": ["HSE06 single point with band energies (8 atoms, 45 k-points, bands at 7 k-points): 13 s on 16 vCPUs (Intel Xeon).", "r²SCAN single point, 2 runs (8 atoms): 7 s (45 k-points) and 13 s (160 k-points) on 4 vCPUs (Intel Xeon).", "r²SCAN single point with band energies, 4 runs (8 atoms, 45 k-points): from 8 s (bands at 10 k-points) to 18 s (bands at 98 k-points) on 4 vCPUs (Intel Xeon), summing to 47 s.", "r²SCAN+SOC single point with band energies (8 atoms, 45 k-points, with a search for the band edges over many further k-points): 9 s on 16 vCPUs (Intel Xeon).", "Together these used 10 vCPU-minutes.", "Of these, the runs added for a study of the band edges with spin–orbit coupling (methods run: r²SCAN, r²SCAN+SOC) used 6.9 vCPU-minutes.", "A calculation may also rest on runs that weren't added for it."]}}